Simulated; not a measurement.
{"material": "amorphous Si₅₁Mg₃₁B₁₈ oxide", "family": "silicate glasses and oxynitrides", "design": {"base": "Si", "second": "B", "second_percent": 18, "third": "Mg", "third_percent": 31, "fourth": null, "fourth_percent": 0, "nitrogen": 0}, "nominal_atomic_percent": {"B": 6.92, "Mg": 11.92, "O": 61.54, "Si": 19.62}, "method": "One cell of this glass, which learned potentials quenched from the melt and DFT then relaxed. One cell's values scatter about the glass's. Springs kept the hot anions from pairing. So fast a quench leaves more disorder than a real glass has, and the composition may really crystallise or unmix. VASP then calculated the cells in r²SCAN+rVV10 at one k-point, without spin. A cell counts as relaxed if no force is over 0.15 eV/Å. A learned potential proposes how the ions follow a strain or a field, and directions in which it slides are pinned. That can leave one cell's modulus a fifth too high. The moduli are Voigt's averages, an upper bound. Neighbours are counted within 1.32 times the cation's usual distance to its three nearest anions, and their means are over the cations. The mean bond length averages each kind of bond's median. The formation energy is from the elements' crystals and molecules, whose runs had their own cutoff and k-meshes, with no correction. The electrons' responses are plain r²SCAN's. The spectrum is of independent electrons on a finer mesh, with the empty bands raised by HSE06's shift. Tauc's line is fitted where α is 30,000 to 200,000 per cm, and no gap is given where it ends well below the cells' lowest transitions. The index is at 633 nm, from ε∞ in a finite field, with that spectrum's dispersion.", "check_against_measurements": {"summary": "Against measurements on dense films and bulk glasses of oxides and oxynitrides, this method's mean error, and its root-mean-square error in a change, were: density 1% low and 5% (45 cases); Young's modulus 18% low and 21% (29 cases); index 1% high and 3% (34 cases); dielectric constant κ 3% low and 37% (76 cases); Tauc gap 13% low and 23% (31 cases, and 1 with no value). Over amorphous materials of all sorts, they were 1% high and 2% for 50 bond lengths, and 1% high and 13% for 53 coordination numbers. No formation energy or thermal conductivity was compared.", "properties": {"density": {"bar": "met", "least_change_taken_as_resolved": "12%"}, "Young's modulus": {"bar": "missed, with an error in a change of 21% (23% among films), against a bar of 11% and 64% for predicting no change", "least_change_taken_as_resolved": "26%"}, "refractive index": {"bar": "missed, with an error in a change of 4.1% among films, against a bar of 3.5% and 19% for predicting no change", "least_change_taken_as_resolved": "7%"}, "dielectric constant κ": {"bar": "missed, with an error in a change of 37% (45% among films), against a bar of 15% and 90% for predicting no change", "least_change_taken_as_resolved": "45%"}, "Tauc gap": {"bar": "missed, with an error in a change of 23%, against a bar of 9% and 39% for predicting no change", "least_change_taken_as_resolved": "26%"}, "mean bond length": {"bar": "missed, with an error in a change of 2.7% among films, against a bar of 2% and 22% for predicting no change", "least_change_taken_as_resolved": "4%"}, "mean coordination number": {"bar": "missed, with an error in a change of 13% (15% among films), against a bar of 10% and 69% for predicting no change", "least_change_taken_as_resolved": "17%"}}}, "atoms_in_the_cell": {"B": 8, "Mg": 12, "O": 64, "Si": 20}, "density_g_per_cm3": 2.454, "youngs_modulus_gpa": 57.061, "mean_coordination": 4.05, "mean_bond_length_angstrom": 1.735, "formation_energy_ev_per_atom": -2.861, "static_dielectric_constant": 5.487, "refractive_index": 1.535, "tauc_gap_ev": 6.511, "bulk_modulus_gpa": 49.593, "shear_modulus_gpa": 21.809, "electronic_dielectric_constant": 2.327, "hse06_gap_between_levels_at_gamma_ev": 5.739, "failures": [], "structure_from_the_learned_potential": {"cubic_cell_side_angstrom": 11.034, "positions_angstrom": {"B": [[1.17, 0.213, 9.829], [8.662, 6.724, 3.513], [9.591, 4.572, 7.525], [5.451, 9.971, 8.187], [8.063, 1.046, 9.073], [2.263, 9.072, 9.329], [1.472, 7.785, 7.429], [0.729, 7.37, 5.069]], "Mg": [[10.545, 1.788, 7.508], [4.165, 0.021, 10.57], [7.453, 9.319, 10.348], [5.542, 6.746, 1.075], [6.435, 3.869, 1.465], [2.651, 6.11, 9.514], [4.554, 10.214, 5.957], [5.071, 7.963, 9.326], [9.396, 9.561, 2.256], [6.45, 2.463, 3.951], [10.294, 4.291, 9.968], [1.502, 10.204, 5.943]], "O": [[8.946, 5.523, 8.35], [3.441, 1.486, 0.542], [3.035, 9.746, 4.808], [7.389, 6.203, 1.176], [3.504, 0.556, 3.015], [0.193, 5.342, 2.007], [6.336, 9.173, 5.343], [5.95, 4.141, 4.705], [4.858, 5.094, 1.859], [7.331, 10.006, 2.915], [2.24, 10.345, 9.971], [6.1, 8.656, 0.83], [1.286, 1.145, 8.79], [2.287, 3.975, 2.408], [5.635, 9.965, 9.551], [0.726, 7.68, 1.08], [8.488, 0.22, 10.18], [4.07, 4.94, 6.488], [5.415, 6.739, 5.25], [0.083, 0.139, 10.6], [4.824, 9.273, 3.03], [4.086, 1.245, 8.95], [9.007, 5.452, 3.837], [6.775, 1.542, 9.27], [9.439, 0.707, 1.529], [9.764, 6.188, 0.086], [4.879, 8.939, 7.573], [5.309, 2.774, 7.323], [1.8, 6.598, 7.823], [8.804, 8.661, 0.52], [10.586, 10.09, 3.732], [9.348, 4.48, 6.18], [10.447, 3.713, 8.102], [1.045, 5.402, 10.493], [5.279, 2.473, 2.382], [6.195, 3.967, 10.602], [2.67, 2.813, 7.387], [1.163, 8.204, 6.093], [10.81, 6.489, 5.445], [8.814, 1.244, 8.031], [8.546, 10.488, 5.292], [7.985, 2.847, 2.477], [6.308, 5.45, 8.361], [2.363, 9.276, 2.244], [10.978, 0.428, 6.035], [7.707, 7.435, 4.141], [0.289, 4.172, 4.322], [10.82, 2.773, 2.22], [3.982, 4.408, 9.007], [5.753, 0.073, 7.406], [6.149, 0.628, 4.663], [7.595, 7.135, 6.722], [7.271, 7.673, 9.246], [3.095, 8.15, 9.788], [9.322, 7.392, 2.501], [2.92, 0.163, 6.894], [1.451, 8.972, 8.22], [5.408, 0.071, 1.248], [9.83, 2.529, 10.609], [2.871, 6.626, 1.975], [4.794, 6.32, 10.325], [3.56, 5.355, 4.136], [1.167, 7.5, 3.797], [9.496, 1.497, 4.084]], "Si": [[5.439, 4.961, 9.677], [3.997, 3.758, 7.507], [0.285, 6.175, 0.634], [8.679, 7.101, 0.963], [6.748, 7.576, 5.431], [4.863, 5.208, 5.088], [0.694, 4.001, 2.742], [9.98, 0.09, 4.785], [7.568, 6.475, 8.208], [1.78, 7.779, 2.327], [10.145, 5.106, 4.93], [9.378, 2.057, 2.562], [2.734, 1.301, 7.964], [3.373, 10.006, 3.287], [3.43, 5.166, 2.556], [5.58, 1.488, 8.231], [9.749, 1.002, 10.963], [7.118, 10.411, 4.567], [4.336, 1.334, 1.825], [5.953, 9.75, 1.979]]}}, "structure_relaxed_by_dft": {"cubic_cell_side_angstrom": 10.994, "positions_angstrom": {"B": [[1.172, 0.21, 9.811], [8.617, 6.687, 3.488], [9.559, 4.55, 7.495], [5.431, 9.928, 8.15], [8.043, 1.045, 9.019], [2.26, 9.033, 9.325], [1.462, 7.749, 7.419], [0.715, 7.349, 5.046]], "Mg": [[10.532, 1.785, 7.476], [4.18, 0.041, 10.54], [7.443, 9.305, 10.299], [5.522, 6.732, 1.088], [6.426, 3.864, 1.473], [2.65, 6.08, 9.499], [4.522, 10.145, 5.941], [5.062, 7.939, 9.325], [9.385, 9.532, 2.243], [6.429, 2.486, 3.956], [10.271, 4.271, 9.93], [1.492, 10.161, 5.915]], "O": [[8.914, 5.503, 8.318], [3.432, 1.501, 0.534], [3.014, 9.693, 4.784], [7.363, 6.181, 1.195], [3.495, 0.561, 3.011], [0.188, 5.315, 1.996], [6.311, 9.157, 5.328], [5.924, 4.171, 4.697], [4.85, 5.083, 1.862], [7.324, 9.969, 2.911], [2.252, 10.313, 9.957], [6.084, 8.636, 0.813], [1.28, 1.138, 8.765], [2.287, 3.937, 2.384], [5.621, 9.942, 9.516], [0.706, 7.66, 1.065], [8.454, 0.204, 10.128], [4.034, 4.954, 6.482], [5.348, 6.758, 5.23], [0.084, 0.13, 10.579], [4.815, 9.242, 3.018], [4.072, 1.246, 8.91], [8.963, 5.411, 3.804], [6.755, 1.542, 9.212], [9.386, 0.687, 1.53], [9.722, 6.163, 0.074], [4.853, 8.886, 7.552], [5.281, 2.773, 7.27], [1.787, 6.559, 7.813], [8.784, 8.643, 0.511], [10.573, 10.052, 3.72], [9.302, 4.449, 6.152], [10.432, 3.7, 8.068], [1.045, 5.37, 10.452], [5.258, 2.491, 2.394], [6.192, 3.929, 10.569], [2.646, 2.803, 7.341], [1.152, 8.172, 6.081], [10.746, 6.469, 5.408], [8.804, 1.239, 7.984], [8.534, 10.431, 5.29], [7.955, 2.849, 2.468], [6.281, 5.416, 8.327], [2.362, 9.249, 2.209], [10.959, 0.438, 6.016], [7.655, 7.392, 4.114], [0.291, 4.142, 4.306], [10.786, 2.739, 2.203], [3.967, 4.37, 8.989], [5.727, 0.067, 7.356], [6.148, 0.653, 4.64], [7.557, 7.107, 6.692], [7.244, 7.639, 9.226], [3.092, 8.106, 9.784], [9.294, 7.373, 2.494], [2.907, 0.152, 6.862], [1.44, 8.934, 8.219], [5.404, 0.093, 1.252], [9.771, 2.516, 10.573], [2.847, 6.594, 1.948], [4.784, 6.285, 10.3], [3.513, 5.339, 4.123], [1.165, 7.479, 3.778], [9.448, 1.487, 4.075]], "Si": [[5.426, 4.925, 9.652], [3.967, 3.751, 7.475], [0.278, 6.15, 0.624], [8.65, 7.084, 0.956], [6.705, 7.557, 5.406], [4.816, 5.221, 5.079], [0.694, 3.97, 2.725], [9.956, 0.09, 4.775], [7.537, 6.447, 8.179], [1.767, 7.755, 2.308], [10.098, 5.074, 4.903], [9.337, 2.042, 2.552], [2.72, 1.294, 7.928], [3.361, 9.971, 3.268], [3.413, 5.142, 2.541], [5.559, 1.486, 8.177], [9.704, 0.985, 10.925], [7.106, 10.388, 4.559], [4.32, 1.355, 1.826], [5.948, 9.726, 1.974]]}}, "run_times": ["melt and quench on the learned potential PET-MAD-S 1.6 (with VASP's single points, to correct its pressure), 6 runs (99 to 104 atoms): 7,210 to 10,115 s each on 4 vCPUs (AMD EPYC).", "r²SCAN+rVV10 relaxation in VASP, 6 runs (99 to 104 atoms): 246 to 863 s each on 16 vCPUs (AMD EPYC, Intel Xeon).", "r²SCAN response to a field in VASP, 4 runs (99 to 104 atoms): 497 to 1,345 s each on 16 vCPUs (AMD EPYC, Intel Xeon).", "r²SCAN+rVV10 force constants in VASP, 4 runs (99 to 104 atoms): 544 to 675 s each on 16 vCPUs (AMD EPYC, Intel Xeon).", "r²SCAN+rVV10 elastic constants in VASP, 6 runs (99 to 104 atoms): 533 to 1,112 s each on 16 vCPUs (AMD EPYC, Intel Xeon).", "HSE06 levels in VASP, 4 runs (99 to 104 atoms): 124 to 160 s each on 16 vCPUs (AMD EPYC).", "r²SCAN optical spectrum in VASP, 4 runs (99 to 104 atoms): 372 to 540 s each on 16 vCPUs (AMD EPYC, Intel Xeon).", "r²SCAN response to a field in VASP (again, by damped steps, as the Born charges had missed their sum rule) (104 atoms): 2,241 s on 16 vCPUs (AMD EPYC)."]}